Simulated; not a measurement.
{"formula": "MgIn2S4", "space_group": "Fd-3m", "property": "surface energy and band edges", "of": {"face": "(2 1 1)", "termination": "half a plane of In2S4, with S at 1.02 Å beneath it as cut"}, "method": {"name": "r²SCAN on a slab, with HSE06 for the band edges that are marked so", "program": "dft", "known_error": "In our tests on ten faces, ionisation energies were on average 0.4 eV off in HSE06 and 0.8 in r²SCAN, and up to 1.1 and 1.7 too low (MgO), and seven faces' affinities 0.3 and 0.4 eV off on average, and up to 0.9 and 1.2; the surface energy is untested."}, "notes": ["The band edges are the crystal's own, and leave out the face's states in the gap.", "The cut leaves half of one plane on each side, and a face that ends in a whole plane can have very different values.", "The cut breaks 12.6 In–S (2.63 Å) and 1.4 Mg–S (2.47 Å) bonds per nm², for the two new faces together.", "The slab is bare and stoichiometric. A learned potential (PET-OMat) chose its cut and starting positions, from which r²SCAN relaxed it, with its middle held. A reconstruction may have been missed.", "The remaining notes are on the crystal's structure and ground state.", "The gap in r²SCAN is typically 20 to 30% too narrow, by our tests."], "caution": "Some of these results are doubtful; see the notes after them.", "values": {"surface_energy_J_per_m2": 0.63, "ionisation_energy_eV": 7.52, "electron_affinity_eV": 5.32, "ionisation_energy_hse06_eV": 7.89, "electron_affinity_hse06_eV": 5.14, "gap_at_face_eV": 0.51, "filled_surface_states_above_valence_top_eV": 1.69, "tensile_surface_stress_averaged_over_directions_N_per_m": -0.9, "outer_atoms_move_out_from_slab_middle_A": {"In": -2.0, "S": {"least": 0.26, "greatest": 0.42}}}, "structure": {"origin_choice": 2, "cell": {"a": 10.8}, "sites": [["Mg", "8a", 0.125, 0.125, 0.125], ["In", "16d", 0.5, 0.5, 0.5], ["S", "32e", 0.257, 0.257, 0.257]], "relaxed_in": "r²SCAN", "starting_structure": "a calculated one from the Materials Project", "slab": {"atoms": 112, "thickness_A": 17.6, "surface_cell": {"a": 7.64, "b": 18.71, "gamma": 90.0}}}, "ground_state": {"method": "r²SCAN", "program": "dft", "energy_above_hull_meV_per_atom": 0, "magnetic_order": "none"}, "notes_on_the_results": {"notes": ["Relaxing forms new In–S bonds of 2.43 Å in place of severed ones.", "It moves In atoms by up to 2.4 Å, so the values are of a face that has rearranged, and may no longer end as it was cut.", "The remaining notes are on the crystal's structure and ground state.", "Only estimates put some other structures of this formula higher, so one may still be lower. They rest partly on a stored DFT result in the DFT code's r²SCAN+rVV10, shifted by a fit to the scale of the DFT code's r²SCAN, and partly on a structure that a learned potential relaxed, and DFT didn't."]}, "run_times": {"this_property": ["The learned potential PET-OMat, first guess at the structure, which DFT may not use (14 atoms): 10 s on 4 vCPUs (AMD EPYC).", "The learned potential PET-OMat, screening and relaxations of candidate slabs, 3 runs (at most 128 atoms): from 2.0 min (1 face) to 6.5 min (8 faces) on 16 vCPUs (AMD EPYC), summing to 11 min.", "r²SCAN relaxation in a fixed cell, 6 runs (cell with vacuum): from 38 s (42 atoms, 6 k-points, 7 steps) to 4.1 min (112 atoms, 6 k-points, 8 steps) on 16 vCPUs (AMD EPYC), summing to 10 min.", "r²SCAN single point, 12 runs: from 14 s (56 atoms, 2 k-points, cell with vacuum) to 3.8 min (84 atoms, 32 k-points, cell with vacuum) on 16 vCPUs (AMD EPYC), summing to 15 min.", "r²SCAN single point, 6 runs: from 11 s (14 atoms, 42 k-points) to 2.1 min (14 atoms, 680 k-points) on 4 vCPUs (AMD EPYC), summing to 5.0 min.", "r²SCAN single point with band energies, 3 runs (cell with vacuum): from 1.8 min (70 atoms, 6 k-points, bands at 14 k-points) to 4.3 min (112 atoms, 8 k-points, bands at 10 k-points) on 16 vCPUs (AMD EPYC), summing to 9.0 min.", "r²SCAN single point with band energies (14 atoms, 3×3×3 k-mesh, bands at 1 k-point): 6 s on 4 vCPUs (AMD EPYC).", "HSE06 single point with band energies (14 atoms, 3×3×3 k-mesh, bands at 1 k-point): 18 s on 16 vCPUs (AMD EPYC).", "HSE06 single point, 3 runs (cell with vacuum): from 8.5 min (56 atoms, 2 k-points) to 48 min (70 atoms, 3 k-points) on 16 vCPUs (AMD EPYC), summing to 70 min.", "Together these used 31 vCPU-hours.", "These runs were for 4 cuts of its faces together."]}}